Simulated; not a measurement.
{"formula": "La12MgCo6", "space_group": "Im-3", "property": "relaxed structure and formation energy", "method": {"name": "r²SCAN", "program": "dft", "known_error": "On magnetic metals in our tests, it missed measured formation enthalpies by 0.08 eV per atom and volumes by 2% on average. Its competing phases and elements may have used any of our builds. Put on one zero, their energies agreed within 0.13 meV per atom in nine of ten, but about one magnetic run in fifty ended in another state."}, "notes": ["A learned potential took the relaxation's first steps, and DFT finished it. No distortion of lower symmetry was looked for, except any that an order of spins or orbitals brings, so the crystal may be unstable against one.", "The hull is built from a list of measured and predicted phases of these elements, in the same method. Most of those were relaxed by a learned potential and then loosely by DFT, which in a few left the potential's cell as it was.", "In our tests the cohesive energies of 22 transition metals missed by 0.4 eV per atom on average, and a compound carries its elements' errors in proportion.", "The states at the Fermi level are averaged over about 0.1 eV.", "The formation energy is relative to double hcp La, hcp Mg and ferromagnetic fcc Co (lower in r²SCAN than its usual form).", "Our list of phases has no other structure of this formula, so none was compared.", "r²SCAN puts the magnetic metals Cr, Fe and Co too low in energy beside many of their compounds, so one that has been made can seem unstable, most of all where that element is among its competing phases. In our tests, the formation energies of CoSb, Co₂P, Zr₂Co, HfCo₂, FeGe, FeSi and Cr₃Si lay about 0.1 to 0.2 eV per atom above measured ones, but those of Pt's alloys with Cr or Fe (CrPt₃, FePt, FePt₃ and Fe₃Pt) lay about as far below.", "r²SCAN can give a metal moments that are too large, or that the real one lacks, and can choose the wrong order."], "caution": "Some of these results are doubtful; see the notes after them.", "structure": {"cell": {"a": 10.241}, "sites": [["La", "24g", 0, 0.1939, 0.3125], ["Mg", "2a", 0, 0, 0], ["Co", "12e", 0.1101, 0, 0.5]], "relaxed_in": "r²SCAN", "before_relaxation": {"source": "a calculated one from the Alexandria database", "space_group": "Im-3", "cell": {"a": 10.19}, "sites": [["La", "24g", 0, 0.1924, 0.3136], ["Mg", "2a", 0, 0, 0], ["Co", "12e", 0.1174, 0, 0.5]]}}, "values": {"formation_energy_eV_per_atom": -0.014, "energy_above_hull_meV_per_atom": 52, "cohesive_energy_eV_per_atom": 4.08, "band_gap_eV": 0.0, "states_at_fermi_level_per_eV_per_atom": 0.87, "unenhanced_sommerfeld_coefficient_mJ_per_K2_per_mol_of_atoms": 2.05, "density_g_per_cm3": 6.32, "volume_Å3_per_atom": 28.26, "magnetic_order": "ferrimagnetic", "kind_of_order_is_decided_in_this_method": true, "net_moment_μB_per_formula_unit": 0.74, "dimensions_of_bonding": 3, "is_polar": false, "nearest_neighbours_Å": {"Co–Co": 2.26, "La–Co": 2.78, "La–Mg": 3.77}, "neighbours": {"La": "3 Co (1 at 2.78 and 2 at 2.98 Å), 10 La at 3.68 to 3.97 Å and 1 Mg at 3.77 Å [1 more Co at 3.76 Å]", "Mg": "12 La at 3.77 Å [icosahedron]", "Co": "1 Co at 2.26 Å and 6 La (2 at 2.78 and 4 at 2.98 Å)"}, "lowest_mixture_of_other_formulas": [{"formula": "LaCo", "space_group": "P6_3/mmc", "share_of_atoms": 0.456, "formation_energy_eV_per_atom": -0.07, "structure_is_from": "our own calculations"}, {"formula": "La4Co", "space_group": "I4_1/amd", "share_of_atoms": 0.439, "formation_energy_eV_per_atom": -0.05, "structure_is_from": "Alexandria"}, {"formula": "LaMg", "space_group": "Pm-3m", "share_of_atoms": 0.105, "formation_energy_eV_per_atom": -0.125, "structure_is_from": "the Materials Project"}], "energy_above_that_mixture_meV_per_atom": 52}, "notes_on_the_results": {"notes": ["The relaxed crystal is itself among the listed phases, one from Alexandria.", "A non-collinear magnetic order, of which none was calculated, is likely to be lower.", "In its magnetic order, a distortion strains the crystal by up to 0.2% and shifts atoms by up to 0.01 Å, which is averaged out in the structure that is given."]}, "run_times": {"relaxation_and_ground_state": ["The learned potential PET-OMat, first guess at the structure, which DFT may not use (19 atoms): 7 s on 4 vCPUs (AMD EPYC).", "r²SCAN single point, 3 runs (19 atoms): from 17 s (4×4×4 k-mesh, light settings) to 30 s (4×4×4 k-mesh, spin-polarised, light settings) on 4 vCPUs (AMD EPYC), summing to 73 s.", "r²SCAN single point, 9 runs (spin-polarised): from 20 s (38 atoms, 32 k-points, light settings) to 62 s (19 atoms, 6×6×6 k-mesh) on 16 vCPUs (AMD EPYC), summing to 5.4 min.", "r²SCAN relaxation, 2 runs (19 atoms, spin-polarised, 5 steps): 31 s (5×5×5 k-mesh) and 2.0 min (6×6×6 k-mesh) on 16 vCPUs (AMD EPYC).", "r²SCAN single point, 3 runs (19 atoms, 4×4×4 k-mesh, spin-polarised, light settings): 2.4 to 5.1 min each on 16 vCPUs (AMD EPYC), summing to 12 min.", "r²SCAN single point with band energies (19 atoms, 6×6×6 k-mesh, bands at 107 k-points, spin-polarised): 2.4 min on 16 vCPUs (AMD EPYC).", "Together these used 6.0 vCPU-hours."]}}